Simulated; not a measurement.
{"formula": "Ce2Rh3Bi5", "space_group": "Cmc2_1", "property": "electric field gradients and quadrupole couplings", "method": {"name": "r²SCAN", "program": "dft", "known_error": "In our tests on 74 crystals, none a known magnet or with a U, 83 quadrupole couplings lay typically 10% from the measured ones, but small ones can be far off, and in four salts with nearly degenerate d orbitals Fe's Mössbauer splittings were mostly 1.6 to 3 times too large."}, "notes": ["The gradients are for atoms at rest. Vzz is the tensor's principal value of largest size. A coupling is the size of eQVzz/h, for the isotope's tabulated quadrupole moment Q (Stone, IAEA, INDC(NDS)-0833, 2021, and for Bi arXiv:2503.19488). A site's number counts its element's sites in the structure's order. The gradients are calculated with harder PAW data than usual, which can change the gradients at elements other than Bi by about a tenth.", "Spin–orbit coupling is left out, which can move the gradients at and beside Ce and Bi. In our tests it moved some heavy elements' by next to nothing, and Bi's in Bi₂Se₃ by over half.", "The gradients are those of the magnetic state, whose order, uneven filling of the orbitals or slight distortion can give a site a gradient or an asymmetry that the structure's symmetry forbids. Where it makes a site's atoms differ, the largest is given. An NQR line leaves out the hyperfine field of that order, which would split it.", "The remaining notes are on the crystal's structure and ground state.", "r²SCAN leaves the 4f electron of trivalent Ce at the Fermi level, which can make an insulator a metal. A partly filled 4f shell has several states in r²SCAN, and a calculation can end in one that is up to 0.1 eV per atom above the lowest.", "r²SCAN can give a metal moments that are too large, or that the real one lacks, and can choose the wrong order."], "caution": "Some of these results are doubtful; see the notes after them.", "values": {"sites": {"Ce1": {"Vzz_1e21_V_per_m2": null}, "Ce2": {"Vzz_1e21_V_per_m2": null}, "Rh1": {"Vzz_1e21_V_per_m2": 5.64, "asymmetry": 0.76}, "Rh2": {"Vzz_1e21_V_per_m2": -1.94, "asymmetry": 0.93}, "Rh3": {"Vzz_1e21_V_per_m2": 4.75, "asymmetry": 0.08}, "Bi1": {"Vzz_1e21_V_per_m2": 59.7, "asymmetry": 0.32, "Vzz_axis": "at 85° to its shortest bond (to Rh)", "isotope": "209Bi", "quadrupole_coupling_size_MHz": 609, "highest_NQR_line_MHz": 101}, "Bi2": {"Vzz_1e21_V_per_m2": -27.0, "asymmetry": 0.58, "Vzz_axis": "at 42° to its shortest bond (to Rh)", "isotope": "209Bi", "quadrupole_coupling_size_MHz": 275, "highest_NQR_line_MHz": 44.6}, "Bi3": {"Vzz_1e21_V_per_m2": 24.3, "asymmetry": 0.47, "Vzz_axis": "at 45° to its shortest bond (to Rh)", "isotope": "209Bi", "quadrupole_coupling_size_MHz": 248, "highest_NQR_line_MHz": 40.6}, "Bi4": {"Vzz_1e21_V_per_m2": -32.1, "asymmetry": 0.89, "Vzz_axis": "at 33° to its shortest bond (to Rh)", "isotope": "209Bi", "quadrupole_coupling_size_MHz": 328, "highest_NQR_line_MHz": 50.9}, "Bi5": {"Vzz_1e21_V_per_m2": 9.27, "asymmetry": 0.67, "Vzz_axis": "along c (towards a neighbouring Rh)", "isotope": "209Bi", "quadrupole_coupling_size_MHz": 94.5, "highest_NQR_line_MHz": 15.2}}}, "structure": {"cell": {"a": 4.706, "b": 27.276, "c": 7.608}, "sites": [["Ce", "4a", 0, 0.0255, 0], ["Ce", "4a", 0, 0.3327, 0.0317], ["Rh", "4a", 0, 0.1, 0.7583], ["Rh", "4a", 0, 0.2742, 0.5569], ["Rh", "4a", 0, 0.4479, 0.7895], ["Bi", "4a", 0, 0.0955, 0.376], ["Bi", "4a", 0, 0.2021, 0.8319], ["Bi", "4a", 0, 0.2145, 0.2589], ["Bi", "4a", 0, 0.379, 0.5073], ["Bi", "4a", 0, 0.4555, 0.1678]], "relaxed_in": "r²SCAN", "starting_structure": "a calculated one from the Materials Project"}, "ground_state": {"method": "r²SCAN", "program": "dft", "energy_above_hull_meV_per_atom": 58, "magnetic_order": "ferrimagnetic", "kind_of_order_is_decided_in_this_method": false}, "notes_on_the_results": {"notes": ["In 10²¹ V/m², Vzz comes out as +3.23 (asymmetry 0.02) at Ce1 and +3.61 (asymmetry 0.38) at Ce2. That isn't given as a value, since the f shell may be partly filled, and this calculation can't be relied on for which of its orbitals are filled.", "By Löwdin's projections, Bi1's p orbital along the axis of Vzz holds 0.98 electrons, and the two across it 1.18 each on average; Bi2's p orbital along the axis of Vzz holds 1.13 electrons, and the two across it 1.01 each on average; Bi4's p orbital along the axis of Vzz holds 1.12 electrons, and the two across it 1.02 each on average. These counts move charge from anions to cations, so they compare only between sites with like neighbours, and to about 0.03 electron. In our tests such counts followed large changes of a gradient, but not always those of about 10%.", "At Rh1, Rh2 and Rh3, a coarser mesh of k-points may change the gradient by up to a quarter, or by 0.04 × 10²¹ V/m² where it is small.", "Where the asymmetry is near 1, Vzz's sign and axis say little.", "The remaining notes are on the crystal's structure and ground state.", "The magnetic order is undecided, since the lowest states are too close to rank with confidence."]}, "run_times": {"this_property": ["r²SCAN single point with electric field gradients, 2 runs (20 atoms, spin-polarised, 800 eV cutoff): 27 min (288 k-points) and 43 min (450 k-points) on 32 vCPUs.", "r²SCAN single point with electric field gradients, with its SCF unconverged (20 atoms, 288 k-points, spin-polarised, 800 eV cutoff): 76 min on 16 vCPUs (AMD EPYC).", "r²SCAN single point, with its SCF unconverged (20 atoms, 288 k-points, spin-polarised): 22 min on 16 vCPUs (AMD EPYC).", "r²SCAN single point (20 atoms, 288 k-points, spin-polarised): 21 min on 32 vCPUs (AMD EPYC).", "Together these used 75 vCPU-hours."]}}